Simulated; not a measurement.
{"formula": "Mo", "space_group": "Pm-3n", "property": "optical response and colour of a metal", "method": {"name": "r²SCAN", "program": "dft", "known_error": "In our tests on 21 metals, its reflectance near 633 nm missed the measured one by 4 percentage points in the median, but by 19 to 28 in copper, TiN and AuAl₂, and in an earlier test by 38 in VN."}, "notes": ["The spectrum is that of independent particles, without local fields or spin–orbit coupling. The free electrons' damping isn't calculated, but taken as 0.1 eV. The transitions between bands are smeared by 0.1 eV, and their lifetimes, which would smooth peaks and dips, are left out.", "A reflectance is a flat surface's at normal incidence, and the colour is that of its mirror reflection in daylight. They and ε are means over polarisations. The film is free-standing and has that mean ε, and the sunlight is AM1.5G. The sphere is far smaller than the wavelength, and a value for a range is a mean over photon energy.", "The lowest plasmon is taken as the first energy at which ε₁ rises through zero with an ε₂ under 2, or under 5 if that zero is sharp. The strongest peak of energy loss can lie far higher. Over 8 eV ε₁ often grazes zero, so the plasmon can be many eV wide, and another zero could have counted. Its energy hasn't been tested against measurement."], "caution": "The crystal's structure or ground state is in some doubt; see the notes after the results.", "values": {"unscreened_plasma_energy_of_free_electrons_eV": 4.86, "lowest_plasmon_eV": 11.06, "interband_onset_eV": null, "reflectance_percent": {"450 nm": 64, "550 nm": 67, "633 nm": 70, "650 nm": 70}, "permittivity_at_633_nm": {"ε1": -12, "ε2": 42}, "interband_ε2": {"0.5 eV": 122, "0.75 eV": 93, "1 eV": 71, "1.25 eV": 61, "1.5 eV": 56, "2 eV": 40, "3 eV": 21, "5 eV": 18}, "plasmonic_quality_−ε1/ε2_at_633_nm": 0.29, "colour_CIELAB": {"L*": 86, "a*": 0, "b*": 4, "C*": 4}, "sunlight_absorbed_by_an_opaque_piece_percent": 30, "daylight_through_a_10_nm_film_percent": 11, "absorption_of_a_small_sphere_in_water_um2_per_um3": {"400 to 700 nm": 9.3, "700 to 1350 nm": 2.5}, "mean_interband_ε2_from_800_to_2500_nm": 76}, "measured": ["Measured on Mo (Im-3m): plasma energy 5.78 eV (from infrared Drude fit, optical).", "Measured on Mo (Im-3m): plasma energy 7.5 eV."], "structure": {"cell": {"a": 5.027}, "sites": [["Mo", "2a", 0, 0, 0], ["Mo", "6c", 0.25, 0, 0.5]], "relaxed_in": "r²SCAN", "starting_structure": "a calculated one from the Alexandria database"}, "ground_state": {"method": "r²SCAN", "program": "dft", "energy_above_hull_meV_per_atom": 111, "magnetic_order": "none"}, "notes_on_the_results": {"notes": ["The mean ε₁ first rises through zero at 4.15 eV, but with an ε₂ of 19 that is too damped to count as a plasmon. The lowest zero that is sharp, or has little loss, is the plasmon at 11.06 eV.", "Up to 8 eV, the mean ε₂ of the transitions between bands has a local peak of 26 at 4.6 eV. It is already over 1 at 0.3 eV, the lowest energy that is looked at, so no onset is given. A clear window, in which it stays under 1 just above the plasmon, is looked for only where the plasmon lies under 5 eV.", "Between 0.5 and 5 eV, a small sphere of it in water absorbs with its most prominent peak at 4.04 eV, where its cross-section for each volume is 24 μm² per μm³ and ε is −2.0 + 18i. The sphere's plasmon needs ε₁ near −3.5 and a small ε₂.", "The remaining notes are on the crystal's structure and ground state.", "Another structure of this formula, a measured one (COD 4001313) in space group Im-3m, lies 109 meV per atom below the crystal."]}, "run_times": {"this_property": ["r²SCAN single point with independent-particle optics (8 atoms, 500 k-points, 79 empty bands): 4.3 min on 4 vCPUs (AMD EPYC)."]}}